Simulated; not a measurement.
{"material": "amorphous SiO₂/largely crystalline HfO₂ with an oxide layer of 50% Al and 50% Ga", "family": "dipole layers between amorphous silica and largely crystalline hafnia", "design": {"dopant": "Ga", "codopant": "Al", "share": 50}, "added_cations_1e14_per_cm2": {"Al": 3.63, "Ga": 3.63}, "method": "Learned potentials made this structure. NEP89 quenched the two films, and PET-MAD relaxed them, and then, with every mass set to 25 u, melted the middle of the stack at 5000 K, held it at 3200 K for 4.5 ps, cooled it to 1400 K in 9 ps and then to 100 K, and relaxed it. r²SCAN at 500 eV (PAW, Γ point, dipole correction) then relaxed it for up to 12 steps, towards 0.12 eV/Å. Atoms tagged 0 stayed where the potentials put them, and those tagged 2 moved as one body. The undoped stacks' and crystalline oxides' values were calculated beforehand in the DFT code, with the same PAW files. A threshold shift is the vacuum step of a blank, which is the same stack with a layer of HfO₂, less this stack's.", "check_against_measurements": "This method missed its check: for six elements, differences between mean shifts were 0.32 V off, where 0.25 was allowed and predicting no change gives 0.44. That supports a large change's direction, and not its size. The other quantities are unchecked. Measured with Al alone, in other stacks: +40 mV for each 10¹⁴/cm² (Suarez-Segovia et al., IEEE Electron Device Letters), and +0.12 V for 0.56 nm of its oxide (Zheng et al., IEEE Transactions on Electron Devices, 2022). No measured shift was compared for Ga.", "limits": "There is no silicon channel, gate metal or fixed charge, and the layer was put at the interface by hand. The potentials have no explicit long-range electrostatics. PET-MAD's energies favour large dipoles more than r²SCAN's do, so it probably exaggerates differences between layers. The slab's free faces can set its gap. The melt's height is fixed by an assumed volume for each oxide, which the added thickness mostly repeats.", "note": "This is one small glass. Its step scatters from glass to glass by 0.6 to 1.2 V, depending on the layer, so only the mean of many is a prediction. A state's shares are as the DFT code divides it among the atoms, and another division would give other shares.", "zero_of_the_shifts": "The blank only adds HfO₂ to HfO₂, which should shift nothing, yet its vacuum step lies 0.26 ± 0.05 V from that of the stack with no layer, for an unknown cause. So the zero of these shifts is unsure by about that much, and those from the blank were mostly more negative than the measured ones.", "threshold_shift_of_all_cells_V": {"mean": 0.173, "standard_error": 0.076, "cells": 128, "mean_from_the_stack_with_no_layer": 0.437}, "r2SCAN": {"vacuum_step_hafnia_less_silica_eV": -1.279, "slab_gap_eV": 4.246, "highest_filled_state_shares": {"Si": 0.0, "O": 0.95, "Hf": 0.03, "Ga": 0.01, "Al": 0.01}, "lowest_empty_state_shares": {"Si": 0.0, "O": 0.43, "Hf": 0.54, "Ga": 0.02, "Al": 0.01}, "threshold_shift_V": -0.201, "largest_force_left_eV_per_angstrom": 0.12, "dopants": {"Al": {"effective_coordination_number": 4.33, "oxygen_bond_angstrom": 1.793, "share_of_its_oxygens_on_Si": 0.2, "share_of_its_oxygens_on_Hf": 0.8}, "Ga": {"effective_coordination_number": 3.77, "oxygen_bond_angstrom": 1.841, "share_of_its_oxygens_on_Si": 0.31, "share_of_its_oxygens_on_Hf": 0.62}}, "Si_O_Si_bridges": 43, "oxygens_on_one_Si": 10, "O_O_bonds": 0}, "structure_from_the_learned_potentials": {"cell_angstrom": [10.5, 10.5, 29.0], "elements": "Si O Si O O O O O O Si O O Si O O O Si O O O Si O O O Si O O O O O Si O Si Si Si Si Si Si O O O O O Si Si O O O Si O O Si O Si Si O O Si O Si O O O O Si O O O O O Si O O Hf O O O O O O O O Hf Hf O Hf O O Hf O O O O O O O O O Hf Hf Hf Hf Hf Hf Hf O Hf O O O O O Hf Hf Hf Hf O O O Hf O O O Hf O O O Hf O O O O O Hf Hf O O O O Hf O Hf O O Ga Al Al O O Al O O O O O O O O O Al O Ga Ga Ga", "tags": "00101001100001000111111100000101000011100011011011010110011001000110111021122122111211212121211222121211122111121121221122221122221212211212122111111111111111111111", "positions_angstrom": [[4.132, 8.754, 6.108], [2.688, 8.373, 5.406], [0.401, 8.465, 12.464], [7.721, 10.191, 6.469], [9.329, 8.982, 12.381], [3.812, 10.216, 6.716], [1.936, 1.716, 6.227], [3.999, 2.853, 10.417], [7.043, 8.635, 13.025], [5.612, 3.394, 6.82], [0.353, 2.418, 8.316], [10.269, 0.332, 6.822], [8.254, 7.881, 8.644], [9.444, 2.68, 10.498], [8.756, 3.938, 8.079], [3.432, 5.638, 8.526], [9.342, 2.672, 8.91], [1.576, 2.12, 10.66], [6.743, 9.863, 10.99], [6.278, 1.79, 10.434], [2.999, 9.136, 11.106], [6.241, 4.43, 10.738], [5.894, 2.999, 14.576], [1.551, 6.118, 10.197], [0.407, 1.832, 6.778], [3.043, 1.366, 8.496], [9.001, 9.326, 8.626], [4.945, 4.82, 6.397], [0.233, 7.231, 5.728], [0.193, 6.866, 12.285], [9.237, 6.753, 6.166], [3.35, 8.049, 9.933], [8.638, 3.799, 6.452], [2.546, 6.866, 9.151], [3.883, 5.871, 6.971], [1.753, 7.31, 6.254], [1.137, 5.683, 11.712], [6.456, 0.847, 11.723], [3.366, 0.171, 10.717], [9.83, 2.774, 5.951], [2.514, 5.866, 6.076], [5.71, 3.415, 8.424], [3.17, 3.13, 13.837], [3.395, 4.723, 13.649], [7.04, 8.724, 6.25], [5.29, 0.688, 12.837], [0.101, 1.728, 12.714], [8.46, 1.379, 8.432], [5.536, 3.162, 9.998], [1.376, 9.051, 11.319], [4.424, 7.41, 6.996], [7.057, 8.288, 11.348], [5.634, 8.903, 5.446], [6.023, 5.404, 12.025], [0.294, 2.686, 11.44], [9.16, 6.843, 7.789], [8.917, 5.226, 5.738], [2.983, 1.619, 10.083], [8.017, 7.617, 10.219], [3.354, 1.25, 6.928], [6.888, 8.104, 7.772], [8.587, 7.663, 14.778], [7.098, 3.296, 6.155], [4.581, 2.198, 6.416], [8.854, 0.055, 7.582], [3.184, 6.359, 17.712], [7.614, 1.745, 12.592], [1.863, 7.658, 7.873], [6.063, 6.975, 11.54], [3.775, 8.697, 12.432], [8.514, 8.943, 13.811], [8.114, 7.74, 5.504], [9.128, 1.523, 23.539], [3.824, 3.043, 19.361], [10.278, 1.172, 19.03], [6.319, 1.52, 23.59], [9.129, 5.025, 23.537], [7.687, 2.617, 17.628], [1.389, 3.272, 21.778], [3.884, 8.521, 23.54], [0.601, 10.347, 16.461], [5.439, 6.833, 14.19], [6.554, 8.202, 18.386], [10.423, 10.27, 23.166], [5.316, 3.889, 18.315], [6.821, 5.06, 18.059], [3.879, 1.528, 23.535], [8.748, 2.808, 14.68], [7.756, 1.522, 22.067], [5.19, 1.371, 19.112], [3.92, 6.771, 21.581], [7.307, 10.174, 18.05], [9.135, 8.523, 23.54], [3.41, 5.471, 15.075], [5.818, 6.394, 19.181], [3.876, 5.025, 23.541], [6.318, 5.021, 23.591], [3.914, 3.278, 21.581], [4.426, 1.7, 14.403], [5.173, 6.772, 23.166], [4.086, 7.092, 15.988], [2.508, 5.023, 22.065], [9.176, 3.022, 19.261], [7.166, 6.312, 14.977], [3.935, 7.019, 19.504], [6.639, 3.272, 21.777], [10.426, 6.772, 23.162], [0.459, 5.843, 18.882], [5.116, 9.013, 15.283], [7.926, 1.575, 19.994], [10.338, 8.934, 18.985], [9.165, 3.271, 21.583], [9.556, 7.038, 19.406], [1.144, 10.392, 18.269], [7.756, 5.022, 22.066], [4.104, 10.192, 19.498], [9.168, 10.27, 21.582], [1.07, 5.022, 23.588], [6.076, 6.66, 16.69], [8.769, 10.314, 19.479], [1.069, 1.521, 23.594], [6.325, 8.523, 23.592], [6.642, 10.271, 21.774], [5.168, 3.272, 23.164], [3.037, 0.09, 17.771], [2.419, 3.345, 18.037], [6.644, 6.773, 21.78], [5.176, 10.27, 23.165], [1.392, 10.272, 21.778], [3.919, 10.269, 21.583], [7.981, 8.485, 19.99], [9.169, 6.773, 21.58], [3.02, 5.087, 19.96], [2.511, 8.523, 22.066], [2.505, 1.522, 22.067], [2.718, 1.341, 19.996], [8.136, 4.782, 19.675], [1.395, 6.774, 21.772], [4.681, 8.746, 17.715], [10.419, 3.271, 23.166], [7.764, 4.791, 16.131], [7.761, 8.522, 22.068], [1.076, 8.52, 23.589], [2.663, 8.622, 19.881], [5.13, 8.6, 13.559], [7.299, 3.238, 13.683], [1.654, 9.702, 15.204], [3.021, 0.322, 14.986], [0.374, 4.268, 11.759], [8.747, 3.345, 16.358], [5.164, 0.978, 16.279], [2.691, 8.505, 15.966], [2.333, 5.538, 12.742], [8.611, 10.35, 14.542], [0.809, 8.981, 13.905], [7.247, 5.0, 13.143], [4.684, 4.868, 12.664], [5.361, 8.67, 20.015], [9.973, 3.587, 17.543], [4.027, 9.974, 16.355], [8.215, 6.919, 17.997], [9.177, 1.295, 13.656], [6.328, 1.329, 17.651], [1.951, 5.051, 18.275]]}, "structure_after_r2SCAN": {"cell_angstrom": [10.5, 10.5, 29.0], "elements": "Si O Si O O O O O O Si O O Si O O O Si O O O Si O O O Si O O O O O Si O Si Si Si Si Si Si O O O O O Si Si O O O Si O O Si O Si Si O O Si O Si O O O O Si O O O O O Si O O Hf O O O O O O O O Hf Hf O Hf O O Hf O O O O O O O O O Hf Hf Hf Hf Hf Hf Hf O Hf O O O O O Hf Hf Hf Hf O O O Hf O O O Hf O O O Hf O O O O O Hf Hf O O O O Hf O Hf O O Ga Al Al O O Al O O O O O O O O O Al O Ga Ga Ga", "tags": "00101001100001000111111100000101000011100011011011010110011001000110111021122122111211212121211222121211122111121121221122221122221212211212122111111111111111111111", "positions_angstrom": [[4.132, 8.754, 6.108], [2.688, 8.373, 5.406], [0.491, 8.426, 12.537], [7.721, 10.191, 6.469], [9.426, 8.938, 12.413], [3.812, 10.216, 6.716], [1.936, 1.716, 6.227], [3.999, 2.84, 10.413], [7.097, 8.53, 12.984], [5.612, 3.394, 6.82], [0.353, 2.418, 8.316], [10.269, 0.332, 6.822], [8.254, 7.881, 8.644], [9.445, 2.68, 10.495], [8.756, 3.938, 8.079], [3.432, 5.638, 8.526], [9.342, 2.672, 8.91], [1.574, 2.081, 10.655], [6.648, 9.769, 10.984], [6.233, 1.703, 10.42], [3.061, 9.118, 11.11], [6.288, 4.334, 10.745], [5.921, 2.898, 14.599], [1.556, 6.122, 10.204], [0.407, 1.832, 6.778], [3.043, 1.366, 8.496], [9.001, 9.326, 8.626], [4.945, 4.82, 6.397], [0.233, 7.231, 5.728], [0.3, 6.825, 12.365], [9.237, 6.753, 6.166], [3.369, 8.044, 9.915], [8.638, 3.799, 6.452], [2.546, 6.866, 9.151], [3.883, 5.871, 6.971], [1.753, 7.31, 6.254], [1.187, 5.639, 11.718], [6.414, 0.765, 11.716], [3.401, 0.159, 10.714], [9.83, 2.774, 5.951], [2.514, 5.866, 6.076], [5.71, 3.415, 8.424], [3.182, 3.013, 13.845], [3.434, 4.598, 13.639], [7.04, 8.724, 6.25], [5.278, 0.624, 12.86], [0.087, 1.676, 12.684], [8.46, 1.379, 8.432], [5.541, 3.107, 9.991], [1.455, 9.024, 11.393], [4.424, 7.41, 6.996], [7.0, 8.2, 11.323], [5.634, 8.903, 5.446], [6.067, 5.289, 12.042], [0.294, 2.658, 11.434], [9.16, 6.843, 7.789], [8.917, 5.226, 5.738], [2.988, 1.602, 10.084], [8.01, 7.593, 10.213], [3.354, 1.25, 6.928], [6.888, 8.104, 7.772], [8.617, 7.56, 14.759], [7.098, 3.296, 6.155], [4.581, 2.198, 6.416], [8.854, 0.055, 7.582], [3.265, 6.214, 17.718], [7.607, 1.634, 12.566], [1.863, 7.658, 7.873], [6.066, 6.854, 11.53], [3.904, 8.657, 12.389], [8.553, 8.843, 13.795], [8.114, 7.74, 5.504], [9.184, 1.356, 23.536], [3.886, 2.882, 19.346], [10.356, 1.022, 19.091], [6.375, 1.354, 23.586], [9.185, 4.858, 23.534], [7.761, 2.475, 17.635], [1.445, 3.105, 21.775], [3.94, 8.355, 23.537], [0.687, 10.153, 16.639], [5.511, 6.707, 14.179], [6.636, 8.041, 18.387], [10.479, 10.103, 23.163], [5.395, 3.716, 18.336], [6.892, 4.903, 18.058], [3.935, 1.361, 23.532], [8.765, 2.668, 14.667], [7.813, 1.356, 22.064], [5.27, 1.215, 19.151], [3.976, 6.604, 21.578], [7.374, 10.02, 18.055], [9.191, 8.357, 23.537], [3.443, 5.354, 15.062], [5.882, 6.233, 19.16], [3.932, 4.859, 23.538], [6.374, 4.854, 23.588], [3.97, 3.112, 21.578], [4.452, 1.606, 14.454], [5.229, 6.605, 23.163], [4.154, 6.948, 15.992], [2.564, 4.856, 22.062], [9.243, 2.844, 19.25], [7.231, 6.182, 14.984], [4.012, 6.862, 19.51], [6.695, 3.106, 21.774], [10.482, 6.605, 23.159], [0.533, 5.694, 18.872], [5.204, 8.882, 15.303], [7.986, 1.403, 19.986], [10.413, 8.759, 19.068], [9.221, 3.104, 21.58], [9.609, 6.853, 19.41], [1.272, 10.22, 18.442], [7.812, 4.856, 22.063], [4.215, 10.027, 19.503], [9.224, 10.104, 21.579], [1.126, 4.856, 23.585], [6.136, 6.502, 16.683], [8.845, 10.144, 19.483], [1.125, 1.354, 23.59], [6.382, 8.357, 23.589], [6.699, 10.104, 21.771], [5.225, 3.106, 23.161], [3.134, -0.082, 17.793], [2.526, 3.206, 17.997], [6.7, 6.607, 21.777], [5.232, 10.104, 23.162], [1.448, 10.106, 21.775], [3.975, 10.102, 21.58], [8.039, 8.318, 19.984], [9.225, 6.607, 21.577], [3.077, 4.917, 19.953], [2.568, 8.357, 22.063], [2.561, 1.356, 22.064], [2.752, 1.16, 19.972], [8.221, 4.647, 19.668], [1.451, 6.607, 21.769], [4.772, 8.605, 17.734], [10.475, 3.104, 23.163], [7.842, 4.655, 16.13], [7.817, 8.356, 22.064], [1.132, 8.354, 23.586], [2.724, 8.486, 19.864], [5.191, 8.477, 13.582], [7.316, 3.117, 13.69], [1.708, 9.59, 15.326], [3.07, 0.211, 15.057], [0.399, 4.238, 11.754], [8.812, 3.198, 16.345], [5.244, 0.852, 16.31], [2.783, 8.359, 15.963], [2.426, 5.434, 12.69], [8.605, 10.249, 14.538], [0.876, 8.933, 13.986], [7.3, 4.879, 13.144], [4.755, 4.71, 12.695], [5.431, 8.484, 20.031], [10.037, 3.416, 17.54], [4.117, 9.843, 16.375], [8.286, 6.77, 17.977], [9.183, 1.171, 13.618], [6.408, 1.184, 17.686], [2.025, 4.904, 18.261]]}, "run_times": ["melt and quench of 2 cells with the learned potential PET-MAD, 64 runs (164 atoms): 2,013 to 5,082 s each on 4 vCPUs (AMD EPYC, Intel Xeon).", "r²SCAN relaxation, 128 runs (164 atoms): 107 to 628 s each on 16 vCPUs (AMD EPYC, Intel Xeon).", "HSE06 single point, 4 runs (164 atoms): 346 to 918 s each on 16 vCPUs (AMD EPYC, Intel Xeon)."]}